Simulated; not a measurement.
{"formula": "BaCa2WN4", "space_group": "Pbca", "property": "relaxed structure and formation energy", "method": {"name": "r²SCAN", "program": "dft", "known_error": "On compounds other than oxides and halides in our tests, it missed measured formation enthalpies by 0.06 eV per atom and volumes by 1.6% on average. Its competing phases and elements may have used any of our builds. Put on one zero, their energies agreed within 0.13 meV per atom in nine of ten, but about one magnetic run in fifty ended in another state."}, "notes": ["A learned potential took the relaxation's first steps, and DFT finished it. No distortion of lower symmetry was looked for, except any that an order of spins or orbitals brings, so the crystal may be unstable against one.", "The values with spin–orbit coupling rest on a further run, with no atom moved. All the others leave it out.", "The hull is built from a list of measured and predicted phases of these elements, in the same method. Most of those were relaxed by a learned potential and then loosely by DFT, which in a few left the potential's cell as it was.", "In our tests the cohesive energies of 22 transition metals missed by 0.4 eV per atom on average, and a compound carries its elements' errors in proportion.", "A label such as Ca1 counts that element's sites, in the structure's order.", "The formation energy is relative to bcc Ba, fcc Ca, bcc W and N₂ molecules.", "Our list of phases has no other structure of this formula, so none was compared.", "The relaxed crystal is itself among the listed phases, one from the Materials Project.", "The gap in r²SCAN is typically 20 to 30% too narrow, by our tests."], "structure": {"cell": {"a": 9.363, "b": 11.661, "c": 10.233}, "sites": [["Ba", "8c", 0.1801, 0.1215, 0.2383], ["Ca", "8c", 0.0333, 0.1032, 0.6219], ["Ca", "8c", 0.1245, 0.6327, 0.5399], ["W", "8c", 0.1984, 0.1116, 0.9024], ["N", "8c", 0.0592, 0.0092, 0.8441], ["N", "8c", 0.1111, 0.2318, 0.9946], ["N", "8c", 0.179, 0.5279, 0.0101], ["N", "8c", 0.1992, 0.6671, 0.76]], "relaxed_in": "r²SCAN", "before_relaxation": {"source": "a calculated one from the Materials Project", "space_group": "Pbca", "cell": {"a": 9.453, "b": 11.729, "c": 10.299}, "sites": [["Ba", "8c", 0.1799, 0.119, 0.2379], ["Ca", "8c", 0.0339, 0.1036, 0.6216], ["Ca", "8c", 0.1218, 0.6361, 0.5414], ["W", "8c", 0.2009, 0.1135, 0.903], ["N", "8c", 0.0617, 0.0126, 0.8416], ["N", "8c", 0.1128, 0.2318, 0.9983], ["N", "8c", 0.1781, 0.5275, 0.0106], ["N", "8c", 0.1923, 0.6722, 0.7639]]}}, "values": {"formation_energy_eV_per_atom": -1.249, "energy_above_hull_meV_per_atom": 0, "cohesive_energy_eV_per_atom": 5.41, "band_gap_eV": 2.97, "gap_is_direct": false, "least_direct_gap_eV": 2.99, "density_g_per_cm3": 5.44, "volume_Å3_per_atom": 17.46, "magnetic_order": "none", "formation_energy_with_spin_orbit_eV_per_atom": -1.243, "band_gap_with_spin_orbit_eV": 2.96, "least_direct_gap_with_spin_orbit_eV": 2.98, "dimensions_of_bonding": 3, "is_polar": false, "nearest_neighbours_Å": {"W–N": 1.86, "Ca–N": 2.35, "Ba–N": 2.72}, "neighbours": {"Ba": "8 N at 2.72 to 3.38 Å", "Ca1": "6 N (5 at 2.35 to 2.60 and 1 at 2.97 Å)", "Ca2": "6 N at 2.39 to 2.97 Å", "W": "4 N (1 at 1.86, 2 at 1.87 and 1 at 1.88 Å) [WN₄ tetrahedron]", "N1": "1 W at 1.87 Å, 3 Ca (2 at 2.54 and 1 at 2.67 Å) and 2 Ba at 2.84 and 3.07 Å", "N2": "1 W at 1.88 Å, 3 Ca (1 at 2.44, 1 at 2.51 and 1 at 2.97 Å) and 2 Ba at 2.88 and 3.20 Å", "N3": "1 W at 1.87 Å, 3 Ca (1 at 2.35, 1 at 2.56 and 1 at 2.64 Å) and 2 Ba at 2.90 and 3.28 Å", "N4": "1 W at 1.86 Å, 3 Ca (1 at 2.39, 1 at 2.60 and 1 at 2.97 Å) and 1 Ba at 2.72 Å"}, "shortest_distances_of_other_pairs_Å": {"Ca–W": 3.09, "Ca–Ca": 3.33, "Ba–W": 3.39, "Ba–Ca": 3.59}, "lowest_mixture_of_other_formulas": [{"formula": "Ca3WN4", "space_group": "Pmn2_1", "share_of_atoms": 0.5, "formation_energy_eV_per_atom": -1.278, "structure_is_from": "OQMD"}, {"formula": "Ba2CaWN4", "space_group": "Pbca", "share_of_atoms": 0.5, "formation_energy_eV_per_atom": -1.212, "structure_is_by_analogy": true}], "energy_above_that_mixture_meV_per_atom": -4}, "notes_on_the_results": {"notes": ["Through its 8 N, Ba shares faces with 4 Ca and 1 W, edges with 4 Ca and 2 W, and corners with 8 Ba, 4 Ca and 1 W. Through its 6 N, each Ca shares faces with 2 Ba and 1 Ca, edges with 2 Ba, 2 Ca and 2 W, and corners with 2 Ba, 5 Ca (Ca–N–Ca 100 to 175°) and 2 W. Through its 4 N, W shares a face with 1 Ba, edges with 2 Ba and 4 Ca, and corners with 1 Ba and 4 Ca.", "The Ba₂CaWN₄ in the mixture lies 12 meV per atom below a measured form, which is in space group Fddd (COD 8101305).", "No moments survive from a start with parallel spins.", "The band gap is indirect, from Γ to the zone-boundary point k = (0, 0.5, 0). At their nearest, the two edges' k-points lie 0.27 Å⁻¹ apart. The least direct gap lies at Γ. Here k is in the reciprocal axes of the conventional cell."]}, "run_times": {"relaxation_and_ground_state": ["The learned potential PET-MAD, first guess at the structure, which DFT may not use (64 atoms): 15 s on 4 vCPUs (AMD EPYC).", "r²SCAN single point, 2 runs (64 atoms): 14 s (36 k-points) and 18 s (8 k-points, spin-polarised) on 16 vCPUs (AMD EPYC).", "r²SCAN single point (64 atoms, 8 k-points): 45 s on 4 vCPUs (Intel Xeon).", "r²SCAN relaxation (64 atoms, 8 k-points, 5 steps): 15 s on 16 vCPUs (AMD EPYC).", "r²SCAN single point with band energies, 3 runs (64 atoms, 8 k-points): from 10 s (bands at 7 k-points) to 32 s (bands at 46 k-points) on 16 vCPUs, summing to 71 s.", "r²SCAN+SOC single point with band energies (64 atoms, 8 k-points, bands at 13 k-points): 94 s on 16 vCPUs (AMD EPYC).", "Together these used 61 vCPU-minutes."]}}